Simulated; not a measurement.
{"formula": "Ni6AsTe2", "space_group": "I4mm", "property": "orbital make-up of the electronic states", "method": {"name": "r²SCAN, with Löwdin's projections of the states", "program": "our DFT code", "known_error": "In our tests on 61 crystals, our DFT code and VASP agreed within 0.05 eV on a centre and 1 point on a share nine times in ten, but another choice of orbitals often changes a share by 10 to 60% of itself, and typically moves a centre by 0.1 eV, or by 0.3 for an early metal's d and 0.7 for a metal's p."}, "notes": ["Our DFT code projects the states on free atoms' orbitals, made orthogonal by Löwdin's method, and our own script averages over energy, so counts and shares are approximate.", "A shell's centre is the mean energy of the middle 80% of its filled states, over all its element's atoms, and its marks are the means around their 10% and 90% points. Its count includes its share of the bonds, so a formally empty shell has one too.", "Energies are from the Fermi level, and states are counted down to −12 eV, or −17 for As 4s, As 4p, Te 5s and Te 5p. A shell may have gaps between its marks, so its centre is a mean and needn't be a level. Weight in a distant band can pull a mark far out, and the centre too.", "Densities of states are of both spins, and are converged to about 5%, except beside narrow peaks and in dips. Those at the Fermi level are averaged over about 0.1 eV, so beside a steep edge they take in its tail.", "The rest of the states lies in shells that aren't named, such as most elements' outer s, or in no orbital, as between the atoms. Most metals' empty p shells aren't projected on, so their neighbours' counts and shares take in part of that weight.", "These states are calculated without spin–orbit coupling, which would split Te 5p."], "values": {"filled_shells": {"Ni 3d": {"electrons_per_atom": 8.9, "centre_eV": -1.97, "lower_mark_eV": -3.9, "upper_mark_eV": -0.7}, "As 4s": {"electrons_per_atom": 1.6, "centre_eV": -12.89, "lower_mark_eV": -13.8, "upper_mark_eV": -7.6}, "As 4p": {"electrons_per_atom": 3.8, "centre_eV": -5.73, "lower_mark_eV": -7.5, "upper_mark_eV": -2.8}, "Te 5s": {"electrons_per_atom": 1.8, "centre_eV": -12.61, "lower_mark_eV": -13.7, "upper_mark_eV": -7.6}, "Te 5p": {"electrons_per_atom": 4.3, "centre_eV": -4.66, "lower_mark_eV": -7.0, "upper_mark_eV": -1.5}}, "states_at_the_fermi_level_per_eV_per_atom": 0.6, "mean_states_per_eV_per_atom_in_ranges_from_the_fermi_level": {"−1.5 to 0 eV": 1.61, "−0.3 to 0 eV": 0.78, "0 to 0.3 eV": 0.58, "0 to 1.5 eV": 0.47}, "shares_at_the_fermi_level_percent": {"Ni 3d": 71, "Te 5p": 14, "As 4p": 7, "Te 5s": 1, "As 4s": 1, "the rest": 6}, "states_at_the_fermi_level_per_eV_per_atom_of_its_element": {"Ni 3d": 0.64, "As 4s": 0.043, "As 4p": 0.37, "Te 5s": 0.026, "Te 5p": 0.39}}, "structure": {"cell": {"a": 3.782, "c": 18.285}, "sites": [["Ni", "2a", 0, 0, 0], ["Ni", "2a", 0, 0, 0.3118], ["Ni", "4b", 0, 0.5, 0.0857], ["Ni", "4b", 0, 0.5, 0.4135], ["As", "2a", 0, 0, 0.4991], ["Te", "2a", 0, 0, 0.1739], ["Te", "2a", 0, 0, 0.8186]], "relaxed_in": "r²SCAN", "starting_structure": "a calculated one, made by putting other elements into a structure from the Materials Project or the Crystallography Open Database and relaxing it with the learned potential PET-OMat"}, "ground_state": {"method": "r²SCAN", "program": "our DFT code", "energy_above_hull_meV_per_atom": 53, "magnetic_order": "none"}, "notes_on_the_results": {"notes": ["Within 1.5 eV of the Fermi level the density of states, per eV and atom and averaged over about 0.1 eV, is highest (2.73) at −1.10 eV. It stays above half of that from −2.03 to −0.93 eV, which reaches beyond those 1.5 eV. Within 1.5 eV of the Fermi level it is lowest (0.20) at +1.35 eV."]}, "run_times": {"this_property": ["Our DFT code, r²SCAN single point with density of states (9 atoms, 10×10×10 k-mesh, 18×18×18 k-mesh for the density of states): 53 s on 16 vCPUs (AMD EPYC)."]}}